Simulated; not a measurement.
{"formula": "NbVWMo2", "space_group": "P2_1/m", "property": "relaxed structure and formation energy", "method": {"name": "r²SCAN", "program": "dft", "known_error": "On alloys and other crystals with few anions or none in our tests, it missed measured formation enthalpies by 0.05 eV per atom and volumes by 1.5% on average. Its competing phases and elements may have used any of our builds. Put on one zero, their energies agreed within 0.13 meV per atom in nine of ten, but about one magnetic run in fifty ended in another state."}, "notes": ["A learned potential took the relaxation's first steps, and DFT finished it. No distortion of lower symmetry was looked for, except any that an order of spins or orbitals brings, so the crystal may be unstable against one.", "The values with spin–orbit coupling rest on a further run, with no atom moved. All the others leave it out.", "The hull is built from a list of measured and predicted phases of these elements, in the same method. Most of those were relaxed by a learned potential and then loosely by DFT, which in a few left the potential's cell as it was.", "In our tests the cohesive energies of 22 transition metals missed by 0.4 eV per atom on average, and a compound carries its elements' errors in proportion.", "The states at the Fermi level are averaged over about 0.1 eV.", "A label such as Mo1 counts that element's sites, in the structure's order.", "The formation energy is relative to bcc Nb, bcc V, bcc W and bcc Mo.", "Our list of phases has no other structure of this formula, so none was compared."], "values": {"formation_energy_eV_per_atom": -0.075, "energy_above_hull_meV_per_atom": 48, "cohesive_energy_eV_per_atom": 6.14, "band_gap_eV": 0.0, "states_at_fermi_level_per_eV_per_atom": 0.53, "unenhanced_sommerfeld_coefficient_mJ_per_K2_per_mol_of_atoms": 1.24, "density_g_per_cm3": 11.04, "volume_Å3_per_atom": 15.63, "magnetic_order": "none", "formation_energy_with_spin_orbit_eV_per_atom": -0.068, "band_gap_with_spin_orbit_eV": 0.0, "states_at_fermi_level_with_spin_orbit_per_eV_per_atom": 0.53, "dimensions_of_bonding": 3, "is_polar": false, "nearest_neighbours_Å": {"V–Mo": 2.67, "Mo–Mo": 2.69, "V–W": 2.69, "Nb–Mo": 2.72}, "neighbours": {"Nb": "5 Mo (2 at 2.72 to 2.75 and 3 at 3.13 to 3.15 Å), 4 W (1 at 2.74, 2 at 2.76 and 1 at 3.14 Å), 3 V (2 at 2.75 and 1 at 2.77 Å) and 2 Nb at 3.15 Å", "V": "7 Mo (4 at 2.67 to 2.74 and 3 at 3.10 to 3.13 Å), 4 W (1 at 2.69, 2 at 3.17 and 1 at 3.22 Å) and 3 Nb (2 at 2.75 and 1 at 2.77 Å)", "W": "4 V (1 at 2.69, 2 at 3.17 and 1 at 3.22 Å), 2 W at 2.71 Å, 4 Mo (1 at 2.72, 1 at 2.74 and 2 at 3.16 Å) and 4 Nb (1 at 2.74, 2 at 2.76 and 1 at 3.14 Å)", "Mo1": "3 V (1 at 2.67 and 2 at 2.71 Å), 6 Mo (3 at 2.69 to 2.73 and 3 at 3.11 to 3.17 Å), 3 W (1 at 2.74 and 2 at 3.16 Å) and 2 Nb at 2.75 and 3.13 Å", "Mo2": "6 Mo (5 at 2.69 to 2.75 and 1 at 3.17 Å), 1 W at 2.72 Å, 3 Nb (1 at 2.72 and 2 at 3.15 Å) and 4 V (1 at 2.74, 1 at 3.10 and 2 at 3.13 Å)"}, "lowest_mixture_of_other_formulas": [{"formula": "Nb4Mo5", "space_group": "P-3m1", "share_of_atoms": 0.45, "formation_energy_eV_per_atom": -0.133, "structure_is_by_analogy": true}, {"formula": "VW2", "space_group": "I4/mmm", "share_of_atoms": 0.3, "formation_energy_eV_per_atom": -0.096, "structure_is_from": "OQMD"}, {"formula": "V2Mo3", "space_group": "R-3m", "share_of_atoms": 0.25, "formation_energy_eV_per_atom": -0.137, "structure_is_from": "Alexandria"}], "energy_above_that_mixture_meV_per_atom": 48}, "structure": {"cell": {"a": 5.225, "b": 4.468, "c": 6.84, "beta": 101.78}, "sites": [["Nb", "2e", 0.0469, 0.25, 0.349], ["V", "2e", 0.2565, 0.25, 0.7551], ["W", "2e", 0.6445, 0.25, 0.5502], ["Mo", "2e", 0.4521, 0.25, 0.1467], ["Mo", "2e", 0.8475, 0.25, 0.9493]], "relaxed_in": "r²SCAN", "before_relaxation": {"source": "a calculated one from the Alexandria database", "space_group": "P2_1/m", "cell": {"a": 5.255, "b": 4.495, "c": 6.874, "beta": 101.8}, "sites": [["Nb", "2e", 0.0468, 0.25, 0.3491], ["V", "2e", 0.2562, 0.25, 0.755], ["W", "2e", 0.6444, 0.25, 0.5504], ["Mo", "2e", 0.4524, 0.25, 0.1465], ["Mo", "2e", 0.8475, 0.25, 0.9492]]}}, "notes_on_the_results": {"notes": ["No lower state came from starting with parallel or opposed spins."]}, "run_times": {"relaxation_and_ground_state": ["The learned potential PET-OMat, first guess at the structure, which DFT may not use (10 atoms): 10 s on 4 vCPUs (AMD EPYC).", "r²SCAN single point, 4 runs (10 atoms): from 11 s (200 k-points, light settings) to 17 s (60 k-points, spin-polarised) on 4 vCPUs (AMD EPYC), summing to 52 s.", "r²SCAN single point, 9 runs: from 9 s (10 atoms, 200 k-points, spin-polarised, light settings) to 26 s (20 atoms, 112 k-points, spin-polarised, light settings) on 16 vCPUs (AMD EPYC), summing to 2.3 min.", "r²SCAN relaxation, 2 runs (10 atoms): 13 s (240 k-points, 6 steps) and 19 s (560 k-points, 5 steps) on 16 vCPUs (AMD EPYC).", "r²SCAN single point with band energies (10 atoms, 280 k-points, bands at 388 k-points): 13 s on 16 vCPUs (AMD EPYC).", "r²SCAN single point with density of states (10 atoms, 147 k-points, 1,176-point k-mesh for the density of states): 9 s on 16 vCPUs (AMD EPYC).", "r²SCAN+SOC single point with density of states (10 atoms, 147 k-points, 1,176-point k-mesh for the density of states): 48 s on 16 vCPUs (AMD EPYC).", "Together these used 69 vCPU-minutes."]}}